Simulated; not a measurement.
{"formula": "CsPt2B2", "space_group": "C2/m", "property": "optical response and colour of a metal", "method": {"name": "r²SCAN", "program": "dft", "known_error": "In our tests on 21 metals, its reflectance near 633 nm missed the measured one by 4 percentage points in the median, but by 19 to 28 in copper, TiN and AuAl₂, and in an earlier test by 38 in VN."}, "notes": ["The spectrum is that of independent particles, without local fields or spin–orbit coupling. The free electrons' damping isn't calculated, but taken as 0.1 eV. The transitions between bands are smeared by 0.1 eV, and their lifetimes, which would smooth peaks and dips, are left out.", "A reflectance is a flat surface's at normal incidence, and the colour is that of its mirror reflection in daylight. They and ε are means over polarisations. The film is free-standing and has that mean ε, and the sunlight is AM1.5G. The sphere is far smaller than the wavelength, and a value for a range is a mean over photon energy.", "The lowest plasmon is taken as the first energy at which ε₁ rises through zero with an ε₂ under 2, or under 5 if that zero is sharp. The strongest peak of energy loss can lie far higher."], "structure": {"cell": {"a": 5.195, "b": 6.612, "c": 7.111, "beta": 113.38}, "sites": [["Cs", "2a", 0, 0, 0], ["Pt", "4h", 0, 0.2058, 0.5], ["B", "4i", 0.3289, 0, 0.5109]], "relaxed_in": "r²SCAN", "starting_structure": "a guess, made by putting other elements into another crystal's structure, and relaxing or resizing it with learned potentials"}, "values": {"unscreened_plasma_energy_of_free_electrons_eV": 3.18, "least_unscreened_plasma_energy_over_polarisations_eV": 0.54, "polarisation_of_plasmon_and_onset": "in the direction in which the crystal conducts best", "lowest_plasmon_eV": 1.37, "interband_onset_eV": 2.6, "width_of_clear_window_above_plasmon_eV": 1.23, "reflectance_percent": {"450 nm": 25, "550 nm": 20, "633 nm": 17, "650 nm": 17}, "permittivity_at_633_nm": {"ε1": 5.8, "ε2": 0.77}, "interband_ε2": {"0.5 eV": 0.0, "0.75 eV": 0.01, "1 eV": 0.14, "1.25 eV": 0.14, "1.5 eV": 0.13, "2 eV": 0.73, "3 eV": 4.4, "5 eV": 5.2}, "colour_CIELAB": {"L*": 52, "a*": -1, "b*": -8, "C*": 8}, "sunlight_absorbed_by_an_opaque_piece_percent": 70, "daylight_through_a_10_nm_film_percent": 80, "width_of_hyperbolic_range_eV": 1.0, "absorption_of_a_small_sphere_in_water_um2_per_um3": {"400 to 700 nm": 3.7, "700 to 1350 nm": 13}, "mean_interband_ε2_from_800_to_2500_nm": 0.09}, "ground_state": {"method": "r²SCAN", "program": "dft", "energy_above_hull_meV_per_atom": 0, "magnetic_order": "none"}, "notes_on_the_results": {"notes": ["The free electrons' plasma energy is 3.18 eV (4.1 along b, 3.6 along a and 0.5 perpendicular to the ab plane). The plasmon is given for light polarised in the direction in which the crystal conducts best. With the transitions between bands, the lowest plasmon lies at 1.37 eV, where that polarisation's ε₁ rises through zero and ε₂, with the free electrons' part, is 0.82.", "Up to 8 eV, the mean ε₂ of the transitions between bands has local peaks of 8.1 at 3.3 eV and 8.2 at 3.9 eV. For light polarised in the direction in which the crystal conducts best, the ε₂ of the transitions between bands first reaches 1 at 2.60 eV. It stays under 1 from the plasmon up to 2.60 eV, which is a clear window of 1.23 eV.", "Between 0.5 and 5 eV, a small sphere of it in water absorbs with its most prominent peak at 1.16 eV, where its cross-section for each volume is 47 μm² per μm³ and ε is −3.7 + 1.3i for the polarisation that absorbs most. The sphere's plasmon needs ε₁ near −3.5 and a small ε₂.", "From 0.3 eV, the lowest energy that is looked at, to 1.30 eV the crystal is hyperbolic: ε₁ is negative for one polarisation and positive for another, and in both larger in size than ε₂. The loss matters least at 0.76 eV, where ε is −20 + 3.8i along b and 4.6 + 0.08i perpendicular to the ab plane. Its upper end is set by the negative ε₁, and just beyond it ε is −0.86 + 0.92i along b."]}, "run_times": {"this_property": ["r²SCAN single point with independent-particle optics (5 atoms, 600 k-points, 69 bands, k·p interpolation between the k-points): 86 s on 4 vCPUs (Intel Xeon)."]}}